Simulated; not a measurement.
{"material": "IrSi on AlN(10-10)", "family": "contacts to nitride semiconductors", "design": {"semiconductor": "AlN", "face": "(10-10)", "contact": "IrSi"}, "name": "IrSi on AlN(10-10)", "semiconductor": "AlN", "semiconductor_face": "(10-10)", "contact": "IrSi", "contact_structure": "MnP type", "contact_space_group": "Pnma", "spin": "none, so any magnetic order is left out", "terminating_element": null, "segregated_element": null, "method": "Periodic cells of alternating semiconductor and contact, each with two interfaces and its own orientation of the contact, which takes the strain. The learned potential PET-MAD chose each cell's endings and arrangement. Our DFT code then relaxed all but the semiconductor's middle in r²SCAN (PAW, 480 eV). A barrier joins r²SCAN's Fermi level to the bulk's HSE06 band edges through the electrostatic potential in that middle, with spin–orbit coupling in the valence edge. It and the interface energy are means of the cell's two interfaces. The interface energy is against the bulk semiconductor and the strained contact, whose strain energy is the learned potential's, at the chemical potentials given, which are in the middle of any range that is left free, and against the pure element for any added atoms. That with no reservoir has each cell at the potentials that favour it least, of those that the two crystals allow. A relaxation has settled once its forces are under 0.12 eV/Å and the next step promises under 0.03 eV, or once they are under 0.35 eV/Å and two steps have gained under 0.03 eV.", "check_against_measurements": {"summary": "This method failed its comparison with measurements on such contacts. Against published electron barriers of 13 contacts on GaN and AlN, it was 1.16 eV off (root mean square), though studies of n-type and p-type layers differ by more than that among themselves. Within one study, the difference between two contacts was 1.00 eV off, which is worse than the 0.42 eV of predicting none. AlGaN₂, BN, most compounds and interface energies are unchecked. That comparison came before the search was made to favour stoichiometric faces, and a rerun of most of its cases was still worse than predicting none. The calculated gaps of GaN and AlN are 3.15 and 5.61 eV, against a measured 3.43 (Liu et al., MRS Proceedings) and 6.02 (Physical Review B 82, 075208, 2010). So these values are this method's, and aren't known to be a real contact's.", "properties": {}}, "notes": ["with one cell, the barrier is that of the arrangement found, and another search could give a different one", "every interface is clean and at 0 K; the search lets the outer 3 to 4 Å of each crystal mix, which for a reactive metal can take up most or all of the contact, as that may be only 11 Å thick", "the search is short and can miss the lowest arrangement, and the barriers have no image lowering or band bending", "the k-mesh is shifted to leave out the zone's centre, so states at a band's very edge aren't sampled; a negative barrier means that the Fermi level lies in the band, and its size is rough", "VASP supplied the band edges' small steps from the k-mesh to the true extrema, and the spin–orbit shift", "in choosing the cells, any more or less N than a stoichiometric face has was priced at whichever end of the semiconductor's range of chemical potentials favours it least"], "caution": "Some of these results are doubtful; see the notes after them.", "electron_barrier_eV": 2.38, "hole_barrier_eV": 3.23, "hse06_band_gap_eV": 5.61, "interface_energy_J_per_m2": 2.26, "interface_energy_with_no_reservoir_J_per_m2": 2.64, "values_are": "means over the cells", "cells_without_a_result": 0, "barrier_standard_error_eV": 0.27, "barrier_standard_error_is": "from the 0.27 eV by which such a contact's cells usually scatter", "chemical_potentials_against_the_elements_eV": {"Al": -1.63, "N": -1.63, "Ir": -0.73, "Si": -0.73}, "cells": [{"contact_face": "(100)", "contact_strains_percent": [1.9, -0.9], "area_angstrom2": 61.8, "formula": "Al72Ir30N72Si34", "electron_barrier_eV": 2.38, "hole_barrier_eV": 3.23, "interface_energy_J_per_m2": 2.26, "k_mesh": [4, 4, 1], "largest_force_eV_per_angstrom": 0.107, "relaxation_settled": true, "thickest_mixed_layer_angstrom": 0.0, "contact_atoms": 64, "contact_atoms_over_3.6_angstrom_from_the_semiconductors": 43, "structure_from_the_learned_potential": {"lattice_angstrom": [[6.212, 0.0, 0.0], [0.0, 9.947, 0.0], [-2.292, 0.54, 39.467]], "species": ["Si", "Si", "Si", "Ir", "Ir", "Ir", "Ir", "Ir", "Si", "Ir", "Si", "Si", "Si", "Si", "Al", "Al", "N", "N", "Al", "Al", "N", "N", "N", "N", "N", "Al", "Al", "Al", "N", "Al", "Al", "Al", "N", "N", "Al", "N", "Al", "N", "N", "N", "N", "N", "Al", "Al", "Al", "Al", "Al", "N", "Al", "N", "Al", "N", "Al", "N", "Al", "N", "Al", "N", "Al", "N", "Al", "N", "Al", "N", "Al", "N", "Al", "N", "Al", "N", "Al", "N", "Al", "N", "Al", "N", "Al", "N", "Al", "N", "Al", "N", "Al", "N", "Al", "N", "Al", "N", "Al", "N", "Al", "N", "Al", "N", "Al", "N", "Al", "N", "Al", "N", "Al", "N", "Al", "N", "Al", "N", "Al", "N", "Al", "N", "Al", "N", "Al", "N", "Al", "N", "Al", "N", "Al", "N", "Al", "N", "Al", "N", "Al", "N", "Al", "Al", "Al", "Al", "N", "N", "N", "N", "Al", "N", "Al", "N", "N", "Al", "N", "Al", "Al", "N", "Al", "Al", "N", "Al", "N", "N", "N", "Al", "N", "Al", "Al", "N", "N", "Al", "Si", "Si", "Si", "Si", "Si", "Ir", "Ir", "Ir", "Ir", "Ir", "Ir", "Si", "Si", "Si", "Si", "Si", "Si", "Ir", "Ir", "Ir", "Ir", "Ir", "Ir", "Si", "Si", "Si", "Si", "Si", "Si", "Ir", "Ir", "Ir", "Ir", "Ir", "Ir", "Si", "Si", "Si", "Si", "Si", "Si", "Ir", "Ir", "Ir", "Ir", "Ir", "Ir", "Si", "Si", "Si"], "cartesian_positions_angstrom": [[0.691, 9.005, -15.298], [0.924, 2.418, -15.206], [0.526, 5.66, -15.091], [1.997, 7.339, -14.369], [4.726, 2.478, -14.328], [4.633, 8.874, -14.262], [2.209, 4.244, -14.139], [2.242, 0.602, -14.027], [6.07, 0.689, -13.513], [4.73, 5.516, -13.468], [0.065, 3.647, -13.056], [6.176, 7.432, -13.052], [2.978, 2.507, -12.83], [3.505, 7.544, -12.728], [3.041, 0.062, -11.38], [3.125, 4.945, -11.371], [0.029, 3.217, -11.263], [0.026, 7.972, -11.258], [6.197, 9.908, -11.21], [6.096, 5.148, -11.145], [3.099, 3.015, -11.156], [3.174, 8.086, -11.117], [1.567, 5.576, -10.401], [4.626, 0.586, -10.382], [1.522, 0.586, -10.329], [4.701, 2.479, -10.343], [1.591, 7.448, -10.311], [1.512, 2.489, -10.302], [4.573, 5.585, -10.218], [4.687, 7.457, -10.209], [1.558, 4.985, -8.539], [4.645, 9.976, -8.527], [4.669, 3.061, -8.551], [1.557, 8.046, -8.541], [1.552, 9.949, -8.516], [1.543, 3.088, -8.541], [4.638, 4.957, -8.463], [4.677, 8.082, -8.486], [6.208, 0.599, -7.64], [0.004, 5.569, -7.638], [3.096, 0.6, -7.635], [3.088, 5.57, -7.614], [3.102, 2.492, -7.63], [0.002, 2.494, -7.614], [3.108, 7.469, -7.605], [0.013, 7.468, -7.6], [3.106, 0.016, -5.821], [3.105, 8.064, -5.834], [3.1, 4.983, -5.813], [3.107, 3.085, -5.846], [6.211, 0.015, -5.823], [6.216, 8.063, -5.831], [6.216, 4.987, -5.821], [6.211, 3.089, -5.838], [1.553, 7.475, -4.931], [1.553, 5.576, -4.931], [1.553, 2.501, -4.931], [1.553, 0.602, -4.931], [4.659, 7.475, -4.931], [4.659, 5.576, -4.931], [4.659, 2.501, -4.931], [4.659, 0.602, -4.931], [4.659, 0.014, -3.138], [4.659, 8.062, -3.138], [4.659, 4.988, -3.138], [4.659, 3.089, -3.138], [1.553, 0.014, -3.138], [1.553, 8.062, -3.138], [1.553, 4.988, -3.138], [1.553, 3.089, -3.138], [3.106, 7.475, -2.242], [3.106, 5.576, -2.242], [3.106, 2.501, -2.242], [3.106, 0.602, -2.242], [6.212, 7.475, -2.242], [6.212, 5.576, -2.242], [6.212, 2.501, -2.242], [6.212, 0.602, -2.242], [6.212, 0.014, -0.448], [6.212, 8.062, -0.448], [6.212, 4.988, -0.448], [6.212, 3.089, -0.448], [3.106, 0.014, -0.448], [3.106, 8.062, -0.448], [3.106, 4.988, -0.448], [3.106, 3.089, -0.448], [4.659, 7.475, 0.448], [4.659, 5.576, 0.448], [4.659, 2.501, 0.448], [4.659, 0.602, 0.448], [1.553, 7.475, 0.448], [1.553, 5.576, 0.448], [1.553, 2.501, 0.448], [1.553, 0.602, 0.448], [1.553, 0.014, 2.242], [1.553, 8.062, 2.242], [1.553, 4.988, 2.242], [1.553, 3.089, 2.242], [4.659, 0.014, 2.242], [4.659, 8.062, 2.242], [4.659, 4.988, 2.242], [4.659, 3.089, 2.242], [6.212, 7.475, 3.138], [6.212, 5.576, 3.138], [6.212, 2.501, 3.138], [6.212, 0.602, 3.138], [3.106, 7.475, 3.138], [3.106, 5.576, 3.138], [3.106, 2.501, 3.138], [3.106, 0.602, 3.138], [3.106, 0.014, 4.931], [3.106, 8.062, 4.931], [3.106, 4.988, 4.931], [3.106, 3.089, 4.931], [6.212, 0.014, 4.931], [6.212, 8.062, 4.931], [6.212, 4.988, 4.931], [6.212, 3.089, 4.931], [1.558, 7.472, 5.821], [1.551, 5.573, 5.846], [1.553, 2.503, 5.814], [1.552, 0.604, 5.838], [4.657, 7.477, 5.83], [4.658, 5.581, 5.834], [4.661, 2.499, 5.809], [4.656, 0.599, 5.835], [4.654, 9.947, 7.607], [4.656, 4.991, 7.606], [1.549, 9.954, 7.61], [1.551, 4.985, 7.628], [4.665, 3.09, 7.609], [1.558, 3.086, 7.626], [1.57, 8.059, 7.631], [4.66, 8.054, 7.66], [3.12, 2.487, 8.47], [6.195, 0.605, 8.517], [6.212, 2.502, 8.49], [3.106, 0.582, 8.533], [3.111, 5.586, 8.531], [0.028, 7.458, 8.506], [6.196, 5.564, 8.546], [3.1, 7.476, 8.563], [6.202, 9.928, 10.267], [3.177, 3.11, 10.255], [3.073, 9.909, 10.3], [3.15, 5.009, 10.29], [0.112, 8.057, 10.295], [6.139, 4.987, 10.327], [6.2, 3.095, 10.316], [3.085, 8.037, 10.45], [1.519, 0.734, 11.056], [1.619, 2.66, 11.14], [1.542, 5.437, 11.168], [4.667, 2.427, 11.172], [4.785, 7.614, 11.221], [4.618, 0.47, 11.266], [4.615, 5.682, 11.279], [1.549, 7.408, 11.499], [1.466, 0.775, 12.762], [1.585, 4.836, 12.823], [4.597, 9.754, 13.03], [4.567, 6.02, 13.09], [4.686, 2.92, 13.502], [5.973, 7.882, 13.609], [2.253, 2.808, 13.946], [2.341, 6.503, 14.18], [6.038, 4.696, 14.304], [6.068, 1.123, 14.343], [2.47, 9.516, 14.323], [4.027, 7.918, 15.067], [3.661, 4.678, 15.195], [3.805, 1.227, 15.298], [0.718, 9.53, 16.056], [0.647, 2.937, 15.952], [0.698, 6.316, 15.983], [5.48, 1.278, 17.061], [5.458, 4.63, 17.006], [5.495, 7.91, 16.912], [2.958, 9.554, 17.064], [2.915, 2.977, 16.847], [2.947, 6.28, 16.982], [1.544, 1.29, 17.978], [1.5, 4.627, 17.931], [1.546, 7.91, 17.99], [4.661, 9.602, 18.794], [4.621, 2.968, 18.682], [4.631, 6.228, 18.74], [6.045, 1.352, 19.787], [6.055, 4.582, 19.747], [6.029, 7.888, 19.659], [2.391, 9.618, 19.76], [2.39, 2.976, 19.65], [2.388, 6.212, 19.751], [3.798, 1.333, 20.744], [3.824, 4.584, 20.727], [3.762, 7.911, 20.674], [0.664, 9.58, 21.475], [0.728, 2.979, 21.504], [0.694, 6.245, 21.477], [5.514, 1.313, 22.556], [5.492, 4.63, 22.512], [5.481, 7.893, 22.363], [2.944, 9.606, 22.448], [2.978, 2.973, 22.423], [2.953, 6.247, 22.544], [1.546, 1.283, 23.498], [1.538, 4.655, 23.489], [1.52, 7.913, 23.393]]}, "structure_relaxed_in_r2scan": {"lattice_angstrom": [[6.212, 0.0, 0.0], [0.0, 9.947, 0.0], [-2.236, 0.57, 39.543]], "species": ["Si", "Si", "Si", "Ir", "Ir", "Ir", "Ir", "Ir", "Si", "Ir", "Si", "Si", "Si", "Si", "Al", "Al", "N", "N", "Al", "Al", "N", "N", "N", "N", "N", "Al", "Al", "Al", "N", "Al", "Al", "Al", "N", "N", "Al", "N", "Al", "N", "N", "N", "N", "N", "Al", "Al", "Al", "Al", "Al", "N", "Al", "N", "Al", "N", "Al", "N", "Al", "N", "Al", "N", "Al", "N", "Al", "N", "Al", "N", "Al", "N", "Al", "N", "Al", "N", "Al", "N", "Al", "N", "Al", "N", "Al", "N", "Al", "N", "Al", "N", "Al", "N", "Al", "N", "Al", "N", "Al", "N", "Al", "N", "Al", "N", "Al", "N", "Al", "N", "Al", "N", "Al", "N", "Al", "N", "Al", "N", "Al", "N", "Al", "N", "Al", "N", "Al", "N", "Al", "N", "Al", "N", "Al", "N", "Al", "N", "Al", "N", "Al", "N", "Al", "Al", "Al", "Al", "N", "N", "N", "N", "Al", "N", "Al", "N", "N", "Al", "N", "Al", "Al", "N", "Al", "Al", "N", "Al", "N", "N", "N", "Al", "N", "Al", "Al", "N", "N", "Al", "Si", "Si", "Si", "Si", "Si", "Ir", "Ir", "Ir", "Ir", "Ir", "Ir", "Si", "Si", "Si", "Si", "Si", "Si", "Ir", "Ir", "Ir", "Ir", "Ir", "Ir", "Si", "Si", "Si", "Si", "Si", "Si", "Ir", "Ir", "Ir", "Ir", "Ir", "Ir", "Si", "Si", "Si", "Si", "Si", "Si", "Ir", "Ir", "Ir", "Ir", "Ir", "Ir", "Si", "Si", "Si"], "cartesian_positions_angstrom": [[0.679, 9.053, -15.384], [0.885, 2.458, -15.181], [0.491, 5.7, -15.106], [1.928, 7.391, -14.389], [4.736, 2.53, -14.315], [4.657, 8.937, -14.297], [2.15, 4.259, -14.139], [2.217, 0.575, -13.953], [6.064, 0.716, -13.539], [4.734, 5.499, -13.402], [0.056, 3.661, -13.009], [6.13, 7.442, -13.045], [2.962, 2.531, -12.833], [3.492, 7.571, -12.781], [3.044, 0.062, -11.39], [3.126, 4.964, -11.39], [0.025, 3.237, -11.22], [0.024, 7.994, -11.246], [6.216, 9.908, -11.217], [6.083, 5.165, -11.126], [3.096, 3.035, -11.142], [3.173, 8.098, -11.137], [1.566, 5.593, -10.391], [4.64, 0.6, -10.391], [1.53, 0.596, -10.315], [4.698, 2.494, -10.353], [1.594, 7.459, -10.336], [1.514, 2.5, -10.302], [4.561, 5.606, -10.188], [4.681, 7.469, -10.231], [1.561, 4.996, -8.559], [4.648, 9.985, -8.55], [4.668, 3.066, -8.537], [1.561, 8.053, -8.54], [1.555, 9.954, -8.53], [1.546, 3.097, -8.526], [4.637, 4.964, -8.469], [4.676, 8.093, -8.488], [6.21, 0.603, -7.637], [0.006, 5.573, -7.629], [3.101, 0.602, -7.632], [3.087, 5.574, -7.603], [3.103, 2.497, -7.635], [0.003, 2.499, -7.62], [3.111, 7.474, -7.617], [0.013, 7.474, -7.615], [3.107, 0.017, -5.832], [3.105, 8.066, -5.83], [3.099, 4.984, -5.82], [3.107, 3.085, -5.838], [6.21, 0.016, -5.835], [6.216, 8.063, -5.828], [6.217, 4.988, -5.83], [6.211, 3.09, -5.831], [1.553, 7.475, -4.931], [1.553, 5.576, -4.931], [1.553, 2.501, -4.931], [1.553, 0.602, -4.931], [4.659, 7.475, -4.931], [4.659, 5.576, -4.931], [4.659, 2.501, -4.931], [4.659, 0.602, -4.931], [4.659, 0.014, -3.138], [4.659, 8.062, -3.138], [4.659, 4.988, -3.138], [4.659, 3.089, -3.138], [1.553, 0.014, -3.138], [1.553, 8.062, -3.138], [1.553, 4.988, -3.138], [1.553, 3.089, -3.138], [3.106, 7.475, -2.242], [3.106, 5.576, -2.242], [3.106, 2.501, -2.242], [3.106, 0.602, -2.242], [6.212, 7.475, -2.242], [6.212, 5.576, -2.242], [6.212, 2.501, -2.242], [6.212, 0.602, -2.242], [6.212, 0.014, -0.448], [6.212, 8.062, -0.448], [6.212, 4.988, -0.448], [6.212, 3.089, -0.448], [3.106, 0.014, -0.448], [3.106, 8.062, -0.448], [3.106, 4.988, -0.448], [3.106, 3.089, -0.448], [4.659, 7.475, 0.448], [4.659, 5.576, 0.448], [4.659, 2.501, 0.448], [4.659, 0.602, 0.448], [1.553, 7.475, 0.448], [1.553, 5.576, 0.448], [1.553, 2.501, 0.448], [1.553, 0.602, 0.448], [1.553, 0.014, 2.242], [1.553, 8.062, 2.242], [1.553, 4.988, 2.242], [1.553, 3.089, 2.242], [4.659, 0.014, 2.242], [4.659, 8.062, 2.242], [4.659, 4.988, 2.242], [4.659, 3.089, 2.242], [6.212, 7.475, 3.138], [6.212, 5.576, 3.138], [6.212, 2.501, 3.138], [6.212, 0.602, 3.138], [3.106, 7.475, 3.138], [3.106, 5.576, 3.138], [3.106, 2.501, 3.138], [3.106, 0.602, 3.138], [3.106, 0.014, 4.931], [3.106, 8.062, 4.931], [3.106, 4.988, 4.931], [3.106, 3.089, 4.931], [6.212, 0.014, 4.931], [6.212, 8.062, 4.931], [6.212, 4.988, 4.931], [6.212, 3.089, 4.931], [1.559, 7.47, 5.827], [1.551, 5.57, 5.838], [1.551, 2.5, 5.825], [1.552, 0.602, 5.832], [4.654, 7.475, 5.839], [4.658, 5.577, 5.828], [4.661, 2.497, 5.822], [4.656, 0.598, 5.829], [4.65, 9.944, 7.616], [4.652, 4.986, 7.614], [1.544, 9.95, 7.619], [1.548, 4.98, 7.634], [4.662, 3.085, 7.611], [1.553, 3.081, 7.622], [1.568, 8.054, 7.617], [4.654, 8.049, 7.649], [3.112, 2.481, 8.491], [6.192, 0.606, 8.507], [6.211, 2.501, 8.518], [3.101, 0.578, 8.529], [3.105, 5.581, 8.52], [0.026, 7.45, 8.505], [6.195, 5.553, 8.535], [3.093, 7.474, 8.58], [6.194, 9.922, 10.269], [3.164, 3.099, 10.253], [3.068, 9.907, 10.317], [3.139, 4.996, 10.294], [0.114, 8.061, 10.251], [6.143, 4.974, 10.34], [6.201, 3.084, 10.332], [3.082, 8.04, 10.43], [1.508, 0.709, 11.065], [1.621, 2.632, 11.19], [1.539, 5.44, 11.159], [4.652, 2.416, 11.186], [4.791, 7.612, 11.186], [4.62, 0.482, 11.25], [4.616, 5.689, 11.234], [1.534, 7.4, 11.51], [1.429, 0.684, 12.782], [1.611, 4.852, 12.839], [4.636, 9.767, 13.03], [4.565, 6.026, 13.044], [4.686, 2.965, 13.512], [5.965, 7.876, 13.518], [2.266, 2.783, 13.881], [2.413, 6.525, 14.166], [6.038, 4.761, 14.31], [6.06, 1.183, 14.376], [2.569, 9.609, 14.384], [4.063, 7.958, 15.11], [3.705, 4.724, 15.186], [3.834, 1.314, 15.376], [0.712, 9.61, 16.132], [0.739, 3.006, 15.904], [0.771, 6.354, 15.948], [5.521, 1.486, 17.102], [5.48, 4.67, 17.032], [5.539, 7.867, 16.95], [3.03, 9.511, 17.114], [2.958, 3.075, 16.864], [2.979, 6.331, 16.996], [1.606, 1.335, 17.982], [1.495, 4.684, 17.937], [1.549, 7.932, 18.051], [4.736, 9.636, 18.844], [4.605, 3.051, 18.734], [4.623, 6.244, 18.771], [6.087, 1.478, 19.828], [6.1, 4.617, 19.803], [6.068, 7.842, 19.731], [2.405, 9.726, 19.815], [2.404, 3.051, 19.69], [2.405, 6.186, 19.772], [3.862, 1.422, 20.771], [3.89, 4.621, 20.79], [3.759, 7.954, 20.718], [0.637, 9.639, 21.541], [0.791, 3.048, 21.583], [0.77, 6.266, 21.537], [5.528, 1.435, 22.626], [5.517, 4.697, 22.585], [5.467, 7.836, 22.435], [2.957, 9.825, 22.491], [3.007, 3.029, 22.493], [2.979, 6.236, 22.589], [1.519, 1.37, 23.632], [1.543, 4.711, 23.614], [1.582, 8.011, 23.409]]}}], "notes_on_the_results": {"notes": ["the search could add or remove atoms at the chemical potentials given, as if from a reservoir, and the interface energy includes what that gained; had the two crystals been their only source, with pure elements left over, the same cells would give 2.64 J/m², or less if those elements reacted in turn", "the learned potential has this contact's own cell up to 5% from r²SCAN's, so its choice of cells, and the strain energy that the interface energy rests on, are less sure"]}, "run_times": ["structure search with the learned potential PET-MAD (208 atoms): 1,297 s on 16 vCPUs (AMD EPYC).", "r²SCAN relaxation in our DFT code (208 atoms): 272 s on 16 vCPUs (AMD EPYC).", "r²SCAN single point in our DFT code (208 atoms): 1,387 s on 16 vCPUs (AMD EPYC)."]}